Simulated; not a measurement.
{"subject": "Diffusion of one Fe adatom on graphene", "series": ["Adatoms on graphene, in which the adatom changes", "Fe adatoms on free-standing monolayers, in which the monolayer changes"], "substrate": "The cell has C₅₀ and one adatom, in 12.27 × 12.27 Å at 60°, and is 15.5 Å high. The sheet is free-standing, with no atom held, and its unstrained r²SCAN+rVV10 lattice constant is 2.455 Å. The clean slab was relaxed in each semilocal method, also from one random shake, which found nothing lower by over 0.02 eV.", "method": {"r²SCAN+rVV10": "Plane-wave PAW in the DFT code, with a cutoff of 510 eV (the middle of a smooth one), 4 × 4 k-points centred on Γ, Gaussian smearing of 0.05 eV extrapolated to zero, and a dipole correction. Spin is collinear, with a free moment. Each site and saddle is converged to 0.03 eV/Å on DFT's own forces, and each saddle's DFT curvature along its path is negative or nearly zero, unless a doubt says otherwise. Forces had an SCF tolerance of 1e-6 eV an atom, which is looser than the default. Each energy had the default, and the program's search for lower electronic states.", "rev-vdW-DF2": "Converged in the same way at its own lattice constant (+0.4%), with a cutoff of 420 eV. Its points began at r²SCAN+rVV10's, and it had no search of its own for other sites or paths.", "PBEsol": "Converged in the same way at its own lattice constant (+0.2%), with a cutoff of 420 eV. r²SCAN+rVV10's points didn't give its barriers, so it had a search of its own, from those paths.", "search": "The learned potential PET-OMat-S v1.0.0, corrected to this case's 40 r²SCAN+rVV10 points, proposed the structures. From 4 unlike places it found 3 sites and traced 3 paths between sites. Exchange with the surface's atoms isn't covered. Every energy here is DFT's, but which sites a saddle joins, and the stability of each point in other directions, rest on that corrected potential.", "left_out": "The energies have no zero-point or thermal part, and no spin–orbit coupling. The cell is neutral, and the surface has no defects but those named."}, "known_errors": ["Against 87 measured barriers on flat faces, mostly of metals, r²SCAN+rVV10's median error is 26% (0.08 eV), more often too high than too low, which misses our mark of 20%. Between cases that share an adatom or a substrate and differ by over 0.1 eV, it has the right order in 169 of 186 pairs, with a mean error of 47% of the mean difference. The measurements have errors too, and those of different laboratories sometimes differ severalfold. Only 9 of them aren't on metals (Ge(001), Si(001), TiO2(110), graphene), and there the median error is 31% (0.09 eV), or 26% in PBEsol.", "Against 26 measured adsorption energies of metal atoms, nearly all on metals, r²SCAN+rVV10's median error is 26% (0.53 eV; always guessing the measured median gives 15%), and it binds too strongly in 21. That misses our mark of 10%.", "A harder search from other starts, begun on another potential, was made for 10 random cases of this sort. It changed 1 of 8 barriers by over 0.03 eV (+0.03 eV), and 1 more had a value in only one of the searches. Rearranged structures are only met by chance, and it met one over 0.1 eV below the usual search's lowest in none of those cases. In one its lowest site was 0.4 eV (15%) higher.", "In 5 random cases on sheets, a wider cell changed barriers by a mean of 0.01 eV (2% of their mean size) and at most 0.02 eV, and adsorption energies by a mean of 0.03 eV (1% of their mean size) and at most 0.08 eV. In 1 case the larger cell gave no barrier."], "meanings": "An adsorption energy is from the clean slab and the free atom, and is negative where the atom binds. A barrier for hopping is the highest saddle on the lowest route that was found from the adatom's lowest site to a copy of it, less that site's energy. A structure counts as rearranged, and not as a site, if an atom of the slab has left its place, or if the adatom lies over 2 Å below where it would touch the slab from above (by covalent radii).", "doubts": ["Some of these results are doubtful; see the notes after them."], "energies_eV": {"barrier for hopping, in the easiest direction": {"r²SCAN+rVV10": 0.077, "rev-vdW-DF2": 0.411, "PBEsol": 0.799}, "adsorption energy": {"r²SCAN+rVV10": -0.648, "rev-vdW-DF2": -0.865, "PBEsol": -1.449}}, "agreement_between_methods": ["The barrier for hopping spans 0.722 eV among these 3 methods, or 168% of their mean size.", "The adsorption energy spans 0.801 eV among these 3 methods, or 81% of their mean size.", "They agree on the sign of each energy that more than one of them gives."], "rates_per_second": {"about": "At 25, 100, 250 and 400 °C, for crossing one copy of that saddle from the site that its barrier counts from, by transition-state theory with no tunnelling or recrossing. Every method takes r²SCAN+rVV10's prefactors, which treat the adatom alone, on a held slab, as a quantum harmonic oscillator. The prefactors haven't been checked against measurements, and an error of 0.1 eV in a barrier changes a rate 49-fold at 25 °C and 5.6-fold at 400 °C.", "hopping, in the easiest direction": {"prefactor": "2.1e12, 2.1e12, 2.1e12, 2.1e12 (from vibrations of 1.6, 2.5 and 3.4 THz at the site, and 1.4 and 4.5 THz across the saddle)", "note": "The barrier is under 3 kT from 25 °C in r²SCAN+rVV10. The motion is then no longer by separate hops, and the rate is only a scale.", "r²SCAN+rVV10": "1.0e11, 1.9e11, 3.8e11, 5.6e11", "rev-vdW-DF2": "2.4e5, 5.9e6, 2.3e8, 1.8e9", "PBEsol": "6.6e-2, 3.4e1, 4.2e4, 2.2e6", "fastest_over_slowest": "1.6e12, 5.6e9, 9.0e6, 2.5e5"}}, "routes_in_r²SCAN+rVV10": {"barrier for hopping, in the easiest direction": "Routes of this height span the whole plane. On the corrected potential one of them has 2 moves, of 1.4 and 1.4 Å, and advances by (2.5, 0.0) Å."}, "sites_and_saddles_in_r²SCAN+rVV10": {"lowest site": {"place": "a hexagon's centre", "nearest_neighbours_A": "2 C at 2.39, 2 C at 2.40, 2 C at 2.43", "height_over_the_clean_slab's_outermost_atom_A": 1.94, "most_displaced_atom_of_the_slab": "C, by 0.03 Å", "adatom's_Bader_charge_e": 0.33, "adatom's_Hirshfeld_moment_muB": 4.01, "cell's_moment_muB": 4.01, "change_in_the_work_function_eV": 0.02, "atoms_around_the_adatom_A": "Fe 0.00 0.00 0.00; C -1.23 0.71 -1.93; C -1.23 -0.72 -1.93; C 1.23 -0.72 -1.93; C 1.23 0.71 -1.93; C 0.00 1.43 -1.97; C 0.00 -1.43 -1.96; C -2.46 1.42 -1.93; C -2.46 -1.42 -1.93; C 2.46 1.42 -1.93; C 2.46 -1.42 -1.93; C 0.00 2.84 -1.96; C 0.00 -2.84 -1.96"}, "saddle of the hop": {"energy_over_the_lowest_site_eV": 0.077, "place": "0.7 Å from the site above C", "nearest_neighbours_A": "1 C at 2.15, 2 C at 2.42", "height_over_the_clean_slab's_outermost_atom_A": 2.11, "most_displaced_atom_of_the_slab": "C, by 0.07 Å", "adatom's_Bader_charge_e": 0.34, "adatom's_Hirshfeld_moment_muB": 4.07, "cell's_moment_muB": 4.01, "change_in_the_work_function_eV": -0.12, "adatom's_rough_share_of_the_motion_along_the_path": 0.95, "atoms_around_the_adatom_A": "Fe 0.00 0.00 0.00; C -0.59 -0.35 -2.04; C -0.58 1.09 -2.08; C 0.65 -1.06 -2.08; C 0.65 1.79 -2.10; C 1.88 -0.34 -2.10; C -1.83 -1.06 -2.09; C 1.88 1.08 -2.11; C -1.82 1.79 -2.10; C 0.65 -2.48 -2.10; C -3.04 -0.34 -2.10; C -1.82 -2.47 -2.10; C -3.04 1.08 -2.10; C -0.58 -3.18 -2.10; C 0.64 3.21 -2.11; C 3.10 -1.05 -2.11; C 3.10 1.79 -2.12"}, "other site 1": {"energy_over_the_lowest_site_eV": 0.051, "place": "the site above C", "nearest_neighbours_A": "1 C at 2.10", "height_over_the_clean_slab's_outermost_atom_A": 2.16, "most_displaced_atom_of_the_slab": "C, by 0.06 Å", "adatom's_Bader_charge_e": 0.31, "adatom's_Hirshfeld_moment_muB": 4.02, "cell's_moment_muB": 4.0, "change_in_the_work_function_eV": -0.06, "atoms_around_the_adatom_A": "Fe 0.00 0.00 0.00; C -0.07 0.04 -2.10; C 1.17 0.75 -2.13; C -0.07 -1.39 -2.13; C -1.31 0.75 -2.13; C 2.39 0.04 -2.15; C 1.16 -2.09 -2.15; C 1.16 2.17 -2.15; C -1.30 -2.09 -2.15; C -1.30 2.17 -2.15; C -2.53 0.04 -2.15; C 2.39 -1.38 -2.16; C -0.07 2.88 -2.16; C -2.53 -1.38 -2.16"}}, "in_the_other_searches": {"PBEsol": {"lowest site": {"place": "a hexagon's centre", "nearest_neighbours_A": "6 C at 2.07", "size_of_the_adatom's_moment_muB": 2.05}, "saddle of the easiest hop": {"place": "0.2 Å from the site above C", "nearest_neighbours_A": "1 C at 2.04, 1 C at 2.37", "size_of_the_adatom's_moment_muB": 3.89}}}, "clean_surface": {"work_function_eV": {"r²SCAN+rVV10": 4.27, "rev-vdW-DF2": 4.4, "PBEsol": 4.31}}, "free_atom": {"moment_muB": {"r²SCAN+rVV10": 4.0, "rev-vdW-DF2": 4.0, "PBEsol": 4.0}}, "notes_on_the_results": {"doubts": ["In rev-vdW-DF2 and PBEsol the spin differs between a site and its saddle. The barrier assumes that it changes freely, and a crossing of the two states elsewhere on the path could lie higher.", "The methods give the adatom unlike spins at its lowest site, with 4.0 μB in r²SCAN+rVV10, 2.1 μB in rev-vdW-DF2 and 2.1 μB in PBEsol."]}, "run_times": ["r²SCAN+rVV10 scan of a sheet's lattice constant in the DFT code (2 atoms): 6 s on 8 vCPUs (AMD EPYC).", "r²SCAN+rVV10 relaxation of a clean slab (50 atoms): 67 s on 16 vCPUs (AMD EPYC).", "search for sites and paths on the learned potential PET-OMat-S v1.0.0 (51 atoms): 30 s on 8 vCPUs (Intel Xeon).", "r²SCAN+rVV10 single points that steer the search in the DFT code, 4 runs (51 atoms): 100 to 1,649 s each on 16 vCPUs (AMD EPYC, Intel Xeon).", "search for sites and paths on the learned potential PET-OMat-S v1.0.0, corrected to the DFT points so far, 7 runs (51 atoms): 82 to 480 s each on 8 vCPUs (AMD EPYC, Intel Xeon).", "r²SCAN+rVV10 points that settle a minimum, and its search for lower states, in the DFT code, 2 runs (51 atoms): 1,212 to 1,300 s each on 16 vCPUs (AMD EPYC, Intel Xeon).", "r²SCAN+rVV10 points that settle a saddle, and its search for lower states, in the DFT code, 3 runs (51 atoms): 431 to 1,035 s each on 16 vCPUs (AMD EPYC, AMD EPYC 9755, Intel Xeon).", "r²SCAN+rVV10 single point of a clean slab, with the search for lower states, in the DFT code (50 atoms): 67 s on 16 vCPUs (AMD EPYC).", "r²SCAN+rVV10 states of a free atom in the DFT code (1 atoms): 74 s on 8 vCPUs (AMD EPYC).", "r²SCAN+rVV10 single points for the adatom's vibrations in the DFT code, 2 runs (51 atoms): 337 to 538 s each on 16 vCPUs (AMD EPYC, Intel Xeon).", "rev-vdW-DF2 scan of a sheet's lattice constant in the DFT code (2 atoms): 8 s on 8 vCPUs (AMD EPYC).", "rev-vdW-DF2 relaxation of a clean slab, 2 runs (50 atoms): 6 to 47 s each on 16 vCPUs (AMD EPYC).", "rev-vdW-DF2 single point of a clean slab, with the search for lower states, in the DFT code (50 atoms): 43 s on 16 vCPUs (AMD EPYC).", "rev-vdW-DF2 states of a free atom in the DFT code (1 atoms): 234 s on 8 vCPUs (AMD EPYC).", "rev-vdW-DF2 points that settle a minimum, and its search for lower states, in the DFT code, 2 runs (51 atoms): 343 to 345 s each on 16 vCPUs (AMD EPYC 9755, Intel Xeon).", "rev-vdW-DF2 points that settle a saddle, and its search for lower states, in the DFT code (51 atoms): 393 s on 16 vCPUs (Intel Xeon).", "PBEsol scan of a sheet's lattice constant in the DFT code (2 atoms): 5 s on 8 vCPUs (AMD EPYC).", "PBEsol relaxation of a clean slab, 2 runs (50 atoms): 5 to 38 s each on 16 vCPUs (AMD EPYC).", "PBEsol single point of a clean slab, with the search for lower states, in the DFT code (50 atoms): 46 s on 16 vCPUs (AMD EPYC).", "PBEsol states of a free atom in the DFT code (1 atoms): 20 s on 8 vCPUs (AMD EPYC).", "PBEsol points that settle a minimum, and its search for lower states, in the DFT code, 2 runs (51 atoms): 181 to 282 s each on 16 vCPUs (AMD EPYC).", "PBEsol points that settle a saddle, and its search for lower states, in the DFT code, 2 runs (51 atoms): 561 to 767 s each on 16 vCPUs (Intel Xeon, Intel Xeon 6975P-C)."]}